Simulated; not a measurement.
{"formula": "Cs2UO2F4", "space_group": "C2/m", "property": "electric field gradients and quadrupole couplings", "method": {"name": "r²SCAN", "program": "dft", "known_error": "In our tests on 74 crystals, 83 quadrupole couplings of various elements lay typically 10% from the measured ones, and within 25% four times in five, though small ones can be far off."}, "notes": ["The gradients are for atoms at rest. Vzz is the tensor's principal value of largest size. A coupling is the size of eQVzz/h, for the isotope's tabulated quadrupole moment Q (Stone, IAEA, INDC(NDS)-0833, 2021). The gradients are calculated with harder PAW data than usual, which can change the gradients at elements other than U by about a tenth.", "Spin–orbit coupling is left out, which can move the gradients at and beside U. In our tests it moved some heavy elements' by next to nothing, and Bi's in Bi₂Se₃ by over half.", "The remaining notes are on the crystal's structure and ground state.", "Where empty 5f levels set the gap, that in r²SCAN can be far narrower than a hybrid functional's, and we haven't tested it against measurement.", "With spin–orbit coupling a gap in r²SCAN is usually too narrow, so it needn't be nearer the real one than the gap without."], "caution": "Some of these results are doubtful; see the notes after them.", "structure": {"cell": {"a": 11.098, "b": 6.678, "c": 4.981, "beta": 91.66}, "sites": [["Cs", "4i", 0.3361, 0, 0.6966], ["U", "2a", 0, 0, 0], ["O", "4i", 0.1317, 0, 0.2252], ["F", "8j", 0.0856, 0.2438, 0.7776]], "relaxed_in": "r²SCAN", "starting_structure": "a calculated one, made by putting other elements into a structure from the Materials Project or the Crystallography Open Database and relaxing it with the learned potential PET-OMat"}, "values": {"sites": {"Cs": {"Vzz_1e21_V_per_m2": -2.67, "asymmetry": 0.59, "isotope": "133Cs", "quadrupole_coupling_size_MHz": 0.222, "highest_NQR_line_MHz": 0.046}, "U": {"Vzz_1e21_V_per_m2": 83.6, "asymmetry": 0.5, "Vzz_axis": "towards a neighbouring O"}, "O": {"Vzz_1e21_V_per_m2": 1.16, "asymmetry": 0.13, "isotope": "17O", "quadrupole_coupling_size_MHz": 0.721, "highest_NQR_line_MHz": 0.215}, "F": {"Vzz_1e21_V_per_m2": -3.54, "asymmetry": 0.91}}}, "ground_state": {"method": "r²SCAN", "program": "dft", "energy_above_hull_meV_per_atom": 0, "magnetic_order": "none"}, "notes_on_the_results": {"notes": ["Where the asymmetry is near 1, Vzz's sign and axis say little."]}, "run_times": {"this_property": ["r²SCAN single point with electric field gradients (9 atoms, 192 k-points, 800 eV cutoff): 31 s on 4 vCPUs (Intel Xeon)."]}}